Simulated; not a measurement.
{"formula": "NiF2", "space_group": "P4_2/mnm", "property": "orbital make-up of the electronic states", "method": {"name": "r²SCAN+U (U = 2.4 eV on Ni), with Löwdin's projections of the states", "program": "our DFT code", "known_error": "In our tests on eleven compounds of Cr to Ni, VASP's U, which acts on other orbitals than our DFT code's, gave the d states 1 to 9 points more of the valence edge, in one made the lowest empty state another band's, and moved the d states' centre up by up to 0.4 eV and the anion's p down by up to 0.6 in the five where those were compared, while another choice of orbitals often changes a share by 10 to 60% of itself."}, "notes": ["Our DFT code projects the states on free atoms' orbitals, made orthogonal by Löwdin's method, and our own script averages over energy, so counts and shares are approximate.", "A shell's centre is the mean energy of the middle 80% of its filled states, over all its element's atoms, and its marks are the means around their 10% and 90% points. Its count includes its share of the bonds, so a formally empty shell has one too.", "What a shell has below the lowest energy that is counted, as in the 2s bands of N, O and F, is left out, so its count can be short.", "Energies are from the valence-band top, and states are counted down to −12 eV. A shell may have gaps between its marks, so its centre is a mean and needn't be a level. Weight in a distant band can pull a mark far out, and the centre too.", "The U lowers the filled states of the shell that it acts on and raises the empty ones, so these figures depend on its size.", "The shares of the highest filled and the lowest empty state are means over any states that are degenerate with them. Those within 0.3 eV can differ, since a flatter band nearby can outweigh that state.", "The rest of the states lies in shells that aren't named, such as most elements' outer s, or in no orbital, as between the atoms. Most metals' empty p shells aren't projected on, so their neighbours' counts and shares take in part of that weight.", "The remaining notes are on the crystal's structure and ground state.", "In our tests on five chlorides and bromides, the gap in r²SCAN with a U was up to 1.5 eV too narrow. We have tested no fluoride, whose gap may be several eV too narrow.", "r²SCAN+U can choose the wrong magnetic order, or give one to a crystal that really has none."], "values": {"filled_shells": {"Ni 3d": {"electrons_per_atom": 8.1, "centre_eV": -1.72, "lower_mark_eV": -4.9, "upper_mark_eV": -0.3}, "F 2p": {"electrons_per_atom": 5.7, "centre_eV": -3.37, "lower_mark_eV": -5.4, "upper_mark_eV": -1.0}}, "shares_within_0.3_eV_of_the_valence_band_top_percent": {"Ni 3d": 70, "F 2p": 30, "the rest": 1}, "shares_within_0.3_eV_of_the_conduction_band_bottom_percent": {"Ni 3d": 90, "F 2p": 6, "the rest": 4}, "shares_of_the_highest_filled_state_percent": {"Ni 3d": 56, "F 2p": 44}, "shares_of_the_lowest_empty_state_percent": {"Ni 3d": 87, "F 2p": 2, "the rest": 11}}, "structure": {"cell": {"a": 4.663, "c": 3.073}, "sites": [["Ni", "2a", 0, 0, 0], ["F", "4f", 0.303, 0.303, 0]], "relaxed_in": "r²SCAN+U (U = 2.4 eV on Ni)", "starting_structure": "a calculated one from the Materials Project"}, "ground_state": {"method": "r²SCAN+U", "program": "our DFT code", "energy_above_hull_meV_per_atom": 0, "magnetic_order": "antiferromagnetic"}, "notes_on_the_results": {"notes": ["The remaining notes are on the crystal's structure and ground state.", "The crystal's relaxation began in space group Pnnm with 6 atoms in the primitive cell, and ended within 0.03 Å of the higher symmetry of space group P4_2/mnm."]}, "run_times": {"this_property": ["Our DFT code, r²SCAN+U single point with density of states (6 atoms, 288 k-points, 2,592-point k-mesh for the density of states, spin-polarised): 20 s on 16 vCPUs (AMD EPYC)."]}}